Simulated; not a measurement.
{"formula": "AgBi5Te8", "space_group": "F-43m", "property": "lattice thermal conductivity", "of": {"temperature_K": 600}, "method": {"name": "the phonons' Boltzmann equation with three-phonon, four-phonon and isotope scattering, and wave-like tunnelling between branches, on forces from r²SCAN+rVV10", "program": "The DFT code, phono3py 4.13 and FourPhonon 1.3, with our own scripts for the force constants", "known_error": "In our tests near 300 K, some in PBEsol, crystals that were too anharmonic for this method or had imaginary modes came out at 0.3 to 4 times the measured value."}, "notes": ["The crystal is taken as perfectly ordered, and any mixing of its elements on one kind of site, as in a solid solution, would usually lower the conductivity, and greatly if their masses differ widely.", "An element's sites are numbered in the order in which the structure lists them.", "Wavevectors q are in the reciprocal axes of the conventional cell.", "The vibrations are calculated without spin–orbit coupling, which can shift them with such heavy atoms.", "The remaining notes are on the crystal's structure and ground state.", "The ground state's two gaps alone don't show whether spin–orbit coupling has inverted the bands.", "r²SCAN+rVV10 puts Cu's and Ag's filled d levels too high, so such a compound's gap is typically 0.6 to 1.1 eV too narrow, and can close.", "With spin–orbit coupling a gap in r²SCAN+rVV10 is usually too narrow, unless the bands are inverted, so it needn't be nearer the real one than the gap without."], "caution": "Some of these results are doubtful; see the notes after them.", "structure": {"cell": {"a": 12.811}, "sites": [["Ag", "4a", 0, 0, 0], ["Bi", "4c", 0.25, 0.25, 0.25], ["Bi", "16e", 0.6308, 0.6308, 0.6308], ["Te", "16e", 0.3843, 0.3843, 0.3843], ["Te", "16e", 0.8728, 0.8728, 0.8728]], "relaxed_in": "r²SCAN+rVV10", "starting_structure": "a calculated one from the Alexandria database"}, "values": {"conductivity_W_per_m_K": null}, "ground_state": {"method": "r²SCAN+rVV10", "program": "dft", "energy_above_hull_meV_per_atom": 90, "magnetic_order": "none"}, "notes_on_the_results": {"notes": ["The conductivity isn't settled, since in displacements as large as thermal motion's at 600 K the cubic forces are 35.5% of the harmonic ones, and we trust force constants of the lattice at rest only up to 30%. The fitted force constants give no imaginary phonon.", "Its phonons' widths are on average 12.2% of their frequencies, where we trust this perturbation theory only up to 8%. The solution itself came to 0.30 W/(m K), as a mean over directions. That and the figures below may be far off, and count as no values. In our tests, crystals that were too anharmonic mostly came out at 0.4 to 0.9 times their measured conductivities, but CuI at 4 times. The force constants were fitted to the forces in 56 randomly displaced supercells, with Born charges found by perturbation theory with r²SCAN.", "The heat capacity is 1.10 MJ/(m³ K). In displacements as large as classical thermal motion's, the cubic forces are 35% of the harmonic ones. The strongest bonds set that figure, which says little of a loosely held atom. Over all the modes, most of which carry little heat, the phonons' widths are on average 12.2% of their frequencies. Four-phonon collisions make 24% of the scattering of those that carry the heat.", "Half of the heat is carried by phonons below 15 cm⁻¹, and nine tenths below 62, in a spectrum that reaches 145 and whose widest gap runs from 112 to 122. Half is carried by free paths of over 6.7 nm, in modes that hold 0.70% of the heat capacity. Half is carried by phonons that are faster than 0.90 km/s, and half by those that live longer than 7.0 ps. These medians follow whichever modes still carry the heat, so more scattering can raise them.", "By frequency, in steps of 10 cm⁻¹ from zero, the shares of the heat are 18, 48, 10, 8, 4, 1, 2, 3 and 2%, with 4% above 90. By branch, counted from the lowest at each wavevector, the first 6 carry 15, 25, 30, 1, 1 and 6%, and the other 36 together 23%.", "These are the 8 modes with the largest shares of the heat on this mesh of 729 wavevectors, each with its number of equivalent wavevectors, its frequency, speed and lifetime, and their joint share: branch 3 at q = (1/9, 1/9, 1/9), ×8, 14 cm⁻¹, 2.7 km/s, 20 ps, 17.1%; branch 3 at q = (2/9, 0, 0), ×6, 15 cm⁻¹, 2.5 km/s, 17 ps, 9.3%; branch 2 at q = (1/9, 1/9, 1/9), ×8, 4 cm⁻¹, 0.78 km/s, 40 ps, 3.0%; branch 1 at q = (1/9, 1/9, 1/9), ×8, 4 cm⁻¹, 0.78 km/s, 40 ps, 3.0%; branch 6 at q = (1/3, 1/9, 1/9), ×24, 25 cm⁻¹, 2.1 km/s, 2.5 ps, 2.9%; branch 3 at q = (2/9, 2/9, 0), ×12, 21 cm⁻¹, 1.9 km/s, 5.0 ps, 2.5%; branch 2 at q = (1/3, 1/9, 1/9), ×24, 8 cm⁻¹, 0.90 km/s, 10 ps, 2.1%; branch 2 at q = (1/3, 1/3, 1/9), ×24, 11 cm⁻¹, 0.97 km/s, 8.3 ps, 1.9%. The modes nearest Γ also stand for the longer waves that the mesh misses, so their shares, and those of the lowest frequencies, depend on the mesh. The four-phonon rates are sampled at random, so the lifetime and share of a mode that is scattered mostly that way can be far off.", "It would be 15% higher without four-phonon scattering, the same with one isotope of each element, and 1% lower by relaxation times, which treat every collision as resisting the flow. Tunnelling between modes gives 56% of it, or 0.17 W/(m K), which is left out of the shares of the heat above. Our own correction for the longest sound waves, which phono3py's mesh samples poorly, gives 7% of the conductivity. In grains of 100 nm, whose walls scatter every phonon, it is 0.28 W/(m K), or 93% as much. That includes 0.17 W/(m K) of tunnelling, which was calculated again with the walls' scattering added to the modes' widths. Of the heat in those grains, tunnelling aside, half is carried below 15 cm⁻¹ and nine tenths below 71, and the lowest three branches carry 64%. Tunnelling isn't calculated again for the mean values without four-phonon scattering and with one isotope of each element, but is held at 0.17 W/(m K).", "By the fitted force constants, the lowest optical mode at Γ is 22 cm⁻¹, with 65% of its kinetic energy on Bi (65% on Bi2) and 35% on Te (21% on Te2 and 14% on Te1); and the lowest mode of the waves that double the cell, at L, is 13 cm⁻¹, moving the atoms mostly across the wavevector, with 50% of its kinetic energy on Bi (46% on Bi2) and 46% on Te (23% on Te1 and 23% on Te2). Under 40 cm⁻¹ the fit can be off by tens of cm⁻¹, and can hide a weak instability. A mode can be low because its atoms are heavy, so these shares needn't show which atom is held most loosely.", "At 600 K its phonons are strongly damped. Heat then also shifts their frequencies, which is left out, and can change the value by a third or more.", "A separate calculation of its harmonic spectrum, by frozen waves, found no imaginary mode at its own wavevectors."]}, "run_times": {"this_property": ["Drawing of randomly displaced supercells: 1 s on 4 vCPUs (AMD EPYC).", "r²SCAN+rVV10 single point, 60 runs: from 11 s (42 atoms, 4 k-points) to 1.8 min (70 atoms, 12 k-points) on 16 vCPUs (AMD EPYC), summing to 47 min.", "r²SCAN DFPT permittivity and Born charges with their ground state (14 atoms, 4×4×4 k-mesh, further k-points of its own for the field's response): 46 s on 16 vCPUs (AMD EPYC).", "phono3py and FourPhonon, phonon Boltzmann transport with three-phonon scattering and randomly sampled four-phonon processes, after a fit of force constants to given forces (14 atoms, 729 three-phonon q-points): 1.9 min on 16 vCPUs (AMD EPYC).", "Together these used 13 vCPU-hours."]}}